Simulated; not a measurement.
{"formula": "Ti2NiN", "space_group": "Cmcm", "property": "relaxed structure and formation energy", "method": {"name": "r²SCAN", "program": "dft", "known_error": "On compounds other than oxides and halides in our tests, it missed measured formation enthalpies by 0.06 eV per atom and volumes by 1.6% on average. Its competing phases and elements may have used any of our builds. Put on one zero, their energies agreed within 0.13 meV per atom in nine of ten, but about one magnetic run in fifty ended in another state."}, "notes": ["A learned potential took the relaxation's first steps, and DFT finished it. No distortion of lower symmetry was looked for, except any that an order of spins or orbitals brings, so the crystal may be unstable against one.", "The hull is built from a list of measured and predicted phases of these elements, in the same method. Most of those were relaxed by a learned potential and then loosely by DFT, which in a few left the potential's cell as it was.", "In our tests the cohesive energies of 22 transition metals missed by 0.4 eV per atom on average, and a compound carries its elements' errors in proportion.", "The states at the Fermi level are averaged over about 0.1 eV.", "A label such as Ti1 counts that element's sites, in the structure's order.", "The formation energy is relative to ω-Ti (lower in r²SCAN than its usual form), ferromagnetic fcc Ni and N₂ molecules.", "Our list of phases has no other structure of this formula, so none was compared."], "structure": {"cell": {"a": 2.939, "b": 15.175, "c": 4.156}, "sites": [["Ti", "4c", 0, 0.0962, 0.25], ["Ti", "4c", 0, 0.2915, 0.25], ["Ni", "4c", 0, 0.458, 0.25], ["N", "4c", 0, 0.6969, 0.25]], "relaxed_in": "r²SCAN", "before_relaxation": {"source": "a calculated one from the Alexandria database", "space_group": "Cmcm", "cell": {"a": 2.952, "b": 15.31, "c": 4.175}, "sites": [["Ti", "4c", 0, 0.0972, 0.25], ["Ti", "4c", 0, 0.2903, 0.25], ["Ni", "4c", 0, 0.457, 0.25], ["N", "4c", 0, 0.6962, 0.25]]}}, "values": {"formation_energy_eV_per_atom": -1.146, "energy_above_hull_meV_per_atom": 81, "cohesive_energy_eV_per_atom": 5.85, "band_gap_eV": 0.0, "states_at_fermi_level_per_eV_per_atom": 0.81, "unenhanced_sommerfeld_coefficient_mJ_per_K2_per_mol_of_atoms": 1.91, "density_g_per_cm3": 6.04, "volume_Å3_per_atom": 11.59, "magnetic_order": "none", "dimensions_of_bonding": 3, "is_polar": false, "nearest_neighbours_Å": {"Ti–N": 2.05, "Ni–Ni": 2.44}, "neighbours": {"Ti1": "2 N at 2.12 Å (88° apart), 6 Ni (2 at 2.56 and 4 at 2.67 Å) and 7 Ti (2 at 2.94, 1 at 2.96 and 4 at 3.06 Å)", "Ti2": "4 N (2 at 2.05 and 2 at 2.09 Å), 1 Ni at 2.53 Å and 11 Ti at 2.84 to 3.06 Å", "Ni": "4 Ni (2 at 2.44 and 2 at 2.94 Å) and 7 Ti (1 at 2.53, 2 at 2.56 and 4 at 2.67 Å)", "N": "6 Ti (2 at 2.05, 2 at 2.09 and 2 at 2.12 Å) [NTi₆ octahedron, angles 87 to 93°]"}, "lowest_mixture_of_other_formulas": [{"formula": "Ti6N5", "space_group": "C2/m", "share_of_atoms": 0.43, "formation_energy_eV_per_atom": -1.854, "structure_is_from": "Alexandria"}, {"formula": "Ti4Ni2N", "space_group": "Fd-3m", "share_of_atoms": 0.383, "formation_energy_eV_per_atom": -0.895, "structure_is_by_analogy": true}, {"formula": "TiNi3", "space_group": "P6_3/mmc", "share_of_atoms": 0.188, "formation_energy_eV_per_atom": -0.465, "structure_is_from": "the Materials Project"}], "energy_above_that_mixture_meV_per_atom": 81}, "notes_on_the_results": {"notes": ["Through its 2 N, Ti1 shares an edge with 1 Ti, and corners with 8 Ti (Ti–N–Ti 88 to 178°). Through its 4 N, Ti2 shares edges with 5 Ti, and corners with 10 Ti (Ti–N–Ti 91 to 178°). That count leaves out Ni.", "No lower state came from starting with parallel or opposed spins. The first, coarse run had moments, which died in the relaxation."]}, "run_times": {"relaxation_and_ground_state": ["The learned potential PET-OMat, first guess at the structure, which DFT may not use (8 atoms): 9 s on 4 vCPUs (AMD EPYC).", "r²SCAN single point, 8 runs (8 atoms): from 8 s (336 k-points, light settings) to 30 s (336 k-points, spin-polarised, light settings) on 4 vCPUs (AMD EPYC), summing to 2.3 min.", "r²SCAN single point, 4 runs (16 atoms, spin-polarised, light settings): from 13 s (168 k-points) to 18 s (192 k-points) on 16 vCPUs (AMD EPYC), summing to 60 s.", "r²SCAN relaxation, 3 runs (8 atoms): from 11 s (960 k-points, 4 steps) to 22 s (450 k-points, spin-polarised, 6 steps) on 16 vCPUs (AMD EPYC), summing to 53 s.", "r²SCAN single point with band energies (8 atoms, 480 k-points, bands at 412 k-points): 9 s on 16 vCPUs (AMD EPYC).", "Together these used 42 vCPU-minutes."]}}